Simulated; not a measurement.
{"formula": "Y3Fe3Bi", "space_group": "P6_3/m", "property": "plasma frequency and Fermi velocity", "method": {"name": "r²SCAN", "program": "The DFT code and BoltzTraP2 26.3.1", "known_error": "In our tests on 28 metals, its plasma frequencies missed the measured ones by 13% in the median and were mostly too high, most of all in the magnets Fe and FeSn, at 1.7 and 2.6 times the measured."}, "notes": ["BoltzTraP2 interpolated the bands from 544 irreducible k-points. The sums over the Fermi surface are at 300 K, without spin–orbit coupling. The plasma frequency is Drude's, unscreened. All electrons are taken to have one mean free path λ, which isn't calculated. Correlations that make electrons heavier are left out.", "These are the figures of the magnetic order that is given, and can change much with that order.", "The remaining notes are on the crystal's structure and ground state.", "r²SCAN puts the magnetic metals Cr, Fe and Co too low in energy beside many of their compounds, so one that has been made can seem unstable, most of all where that element is among its competing phases.", "r²SCAN can give a metal moments that are too large, or that the real one lacks, and can choose the wrong order."], "structure": {"cell": {"a": 9.278, "c": 4.335}, "sites": [["Y", "6h", 0.3979, 0.0813, 0.25], ["Fe", "6h", 0.0221, 0.8654, 0.25], ["Bi", "2c", "1/3", "2/3", 0.25]], "relaxed_in": "r²SCAN", "starting_structure": "a calculated one from the Alexandria database"}, "values": {"plasma_frequency_eV": 1.82, "rms_fermi_velocity_1e5_m_per_s": 2.18, "resistivity_times_mean_free_path_1e-16_ohm_m2": 35.5, "lowest_plasma_frequency_eV": 1.71, "highest_plasma_frequency_eV": 2.03, "resistivity_times_mean_free_path_along_best_axis_1e-16_ohm_m2": 28.8, "resistivity_times_mean_free_path_along_worst_axis_1e-16_ohm_m2": 40.2, "spin_polarisation_of_current_percent": 15}, "ground_state": {"method": "r²SCAN", "program": "dft", "energy_above_hull_meV_per_atom": 111, "magnetic_order": "ferromagnetic"}, "notes_on_the_results": {"notes": ["The plasma frequency is 1.71 eV in the ab plane and 2.03 along c, with a root mean square of 1.82.", "The resistivity times λ is 40.2 × 10⁻¹⁶ Ω m² in the ab plane and 28.8 along c, with a harmonic mean of 35.5.", "The mean plasma frequency is 1.38 eV for the majority spin and 1.19 eV for the minority spin, which add in squares. In these sums the two spins have 0.26 and 0.36 states per eV and atom, with root-mean-square velocities of 2.57 and 1.86 × 10⁵ m/s. With one relaxation time, the current's spin polarisation is 15%, in favour of the majority spin."]}, "run_times": {"this_property": ["r²SCAN single point with band energies, 8 runs (14 atoms, 432 k-points, spin-polarised): from 32 s (bands at 72 k-points) to 69 s (bands at 320 k-points) on 16 vCPUs, summing to 7.5 min.", "BoltzTraP2, band interpolation and Boltzmann transport, 4 runs (14 atoms): from 4 s (16 bands, 30 irreducible k-points) to 7 s (16 bands, 544 irreducible k-points) on 4 vCPUs (Intel Xeon), summing to 21 s.", "Together these used 2.0 vCPU-hours."]}}